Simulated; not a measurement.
{"film": "Mo3Si", "face": "Mo₃Si(110)", "precursor": "MoI4", "co_reactants": ["Si2Cl6", "H2"], "about": "A calculated cycle of thermal atomic layer deposition (ALD), in growth on one face of the film itself, so it says nothing of nucleation on another material. Its values are calculated, and use a measurement only where they say so. The precursor and the process may never have been tried, and volatility wasn't calculated. * marks an adsorbed species, (g) a gas and (s) a solid. Formulas show which atoms are joined, and no multiple bonds.", "caveat": "In rev-vdW-DF2's tests of this slab with Cl, CO and an adatom, a finer k-mesh than the energies' moved an energy of adsorption by up to 0.008 eV (0.5%), a wider cell (where the site was the same) by 0.005 eV (0.3%), and more held layers by 0.05 eV (3.1%), where the percentages are of those energies' mean size.", "series": ["Thermal ALD on Mo₃Si(110) with Si2Cl6 and then H2, in which the metal's precursor changes", "Thermal ALD on Mo₃Si(110) from MoI4, in which the co-reactant changes", "Thermal ALD from MoI4 and Si2Cl6 and then H2, in which the film or its face changes"], "conditions": "MoI4 at 10 Pa for 2 s, then Si2Cl6 at 100 Pa for 10 s, then H2 at 100 Pa for 10 s, each followed by 5 s in vacuum.", "method": {"slab": "The slab was cut from the crystal at rev-vdW-DF2's lattice (a = 4.891 Å), and is 6.7 Å thick, with its lowest 44% of atoms held and Si outermost. In rev-vdW-DF2 it had the lowest surface energy of 15 endings of 5 low-index faces that aren't polar, each in its smallest cell, at chemical potentials midway between those of the film's equilibria with its two neighbouring solids.", "dft": "Plane-wave PAW DFT in our DFT code. Each adsorbed fragment and each step was calculated alone on a slab about 11 to 14 Å wide. Learned potentials proposed poses and paths, and rev-vdW-DF2 gave the structures and the adsorbates' harmonic vibrations. r²SCAN+rVV10, optB88-vdW and RPBE are single points on those. optB88-vdW is close kin to rev-vdW-DF2, so their agreement shows little. RPBE has no dispersion, and can leave a molecule unbound on those structures, which acts as a false barrier to its landing, so its kinetics means little for bulky precursors.", "network": "The steps were listed by rule: the loss of each ligand, the scissions of small fragments, chosen transfers of H and of ligands, and the ways to volatile products. A step outside that list may be faster. A metal complex or silane that any of our cycles doses is taken only in the pose in which it lands, even where a step makes it on the face. Some have a form that is lower by 0.2 to about 2 eV, so such a step can be far too slow.", "rates": "Harmonic transition-state theory, on the adsorbates' own modes less a saddle's lowest, with those under 50 cm⁻¹ raised to that, and ideal gases with their full entropy. There's no tunnelling, and equivalent paths count once. Diffusion and a molecule's landing in its adsorbed state are assumed to have no barrier. An atom joins or leaves a solid, with no barrier, as a bare adatom. On a flat face a lone one usually lies well above the solid, so the last ligand may leave more easily at a real step or island. A metal atom can also do so with one of the face's O, as at a kink, and in a further run with one halogen. Either can give etching, which may or may not be real. Where DFT's layers of a compound film's own elements, or of Al or Zn, gather into islands, atoms also pass straight between those and the solids, which can speed etching as well as growth, though a step's values are a lone adatom's. Other atoms first have to leave theirs.", "simulation": "Our own mean-field rate equations, with 15 sites a nm² and nothing fitted to measurements, ran from the clean face for up to 100 cycles. Residues can go on building up for thousands, so even a growth that isn't marked as still changing may later fall, or stop. By-products never return, one with a metal, Si or B but no C or H leaves no faster than its vapour pressure in that functional allows (where it isn't also a reactant, and the calculated solids and 100 Pa of O2 can make it up; RPBE's is often many powers of ten above the others', and can give false etching), and the face keeps its structure. In a cycle, residues stay on top and block the face, and a solid that their chemical potentials favour is only noted. The precursor was also run by itself, on the steps that all its cycles on this face share, and once more with its metal's carbides, nitrides, oxides and phosphides free to grow and one atomic layer of the film within reach. Any carbon of its own can also become graphite, with no barrier, in a third such run, and in no other. In those three its own O, and its N except on a nitride, are crowded as its other fragments are. No other solid has a surface of its own, so the model can miss the growth of an oxide that ends a real window. The cycles ended sooner only where they repeated exactly, or were very slow to integrate. Any others are marked as still changing if their deposit varied by over 5% plus 0.005 atoms a nm² in the last 30, unless they swing. A swing's mean can depend on the time steps. The metal and each calculated compound of the film's two elements can grow, with no barrier to nucleation or to mixing, though a bare metal atom reaches a compound only through its pure solid, and one atomic layer of the earlier film can react in each cycle, or in the whole of a reactant's run by itself. Many windows rest on that depth. Si or B that nothing takes up stays adsorbed, so its dose limits itself by assumption. Bare foreign adatoms that are under 1e-20 a site name no solid, unless the face also holds islands of them, or bare carbon chains.", "crowding": "A fragment's binding weakens as in DFT's layers of it, or of one with the same two or more atoms other than H, and steeply beyond the densest, which a small cell can make too sharp for a large ligand. Any other, and NH3, is raised by the layer's spreading pressure times its van der Waals footprint, and if it's volatile by at most its binding. Any attraction in DFT's layers is left out, unless single atoms gather into islands. A gas with a calculated vapour pressure counts as volatile above 1e-4 Pa, a sharp switch that can itself start or stop the growth. Only this cycle's own layers lend their curves, so another cycle on this face may crowd the same fragment differently. A molecule that may lie on top of the layer takes almost no room, so one that evaporates slowly can pile up past a layer. A metal complex's saddle is raised as its reactants are, and any other by the mean of its two sides. There are no hydrogen bonds between unlike species, so NH3 and H2O are hindered too much. In 5678 of our rev-vdW-DF2 calculations of a fragment or a saddle in a layer of another, made after this rule was chosen, the mean rise was 0.52 eV, and 0.80 eV by this rule, whose mean error was 0.50 eV (77% of the rises' mean size). 40% of those layers were of O, CO, Cl or F, and 75% on pure metals. A full layer can jam, since a step's products need their whole size in it, which can give a false lack of growth. Growth can be very sensitive to those sizes: making one residue 7% smaller cut one cycle's a hundredfold, and giving fragments that differ only in H their own sizes, in place of one, moved some onsets by over 200 K, in several functionals alike. The model also assumes that H crowds only H, that bare metal atoms crowd only each other, that a co-reactant's own O, N, halogen, Si, B, Al or Zn species crowd only each other (but for O beside a halide or oxide precursor), and that all the rest crowd each other. In DFT's layers those groups do crowd each other. The assumption stands in for a real layer's defects and for reactions on top of it, so the groups' amounts can add up to more than a real face holds. One further run has a single group."}, "checks_against_measurements": ["This model missed our pass mark against published processes (70% of each outcome right, and temperatures within 50 K, better than guessing their median and 75% in order). So did an earlier version, whose cases guided its changes. It ran at its own doses, on flat faces, and is fitted to no case, but wasn't built blind to any. Growth counted, self-limited or not, at any temperature that the paper tried, unless one foreign solid stayed favoured. The figures are rev-vdW-DF2's. Its new cases are too few for a pass. Of 6 processes that grew the metal, it grew it in 3, but all of those are just old cases with one more dose. In 6 that grew an oxide or a nitride, it grew no metal, but nothing else either. For 7 precursors, its temperatures of decomposition were a mean 219 K from the published ones (42% of the absolute temperature; +162 K with its sign), or 120 K (23%; +40 K) if their carbon can become graphite, against 85 K for guessing their median. Many of the published ones are only upper bounds, and one is disputed. On the old cases, which are no test of the changes, it grew the metal in 19 of the 24 that did (RPBE in 4, and rev-vdW-DF2 in 2 if every adsorbate crowds every other), and wrongly in 3 of the 11 that didn't. It was off by 78 K (16%; +58 K) in 18 lowest reported temperatures of growth, against 47 K for guessing, and by 267 K (50%; +255 K) in 8 of decomposition, or 126 K (24%; +37 K) with graphite, against 86 K. Temperatures outside 50 to 650 °C count as those ends, and without graphite 9 of the 15 precursors didn't decompose below 650 °C. Most of the processes that grew the metal burn the ligands of Ru, Rh or Ir, and none confirms the model's growth from a chloride, or of a silicide or an aluminide.", "Against the tabulated enthalpies of 26 whole reactions of 12 precursors (halides, carbonyls and RuO₄), for each molecule of precursor, the mean absolute error was 1.57 eV (47% of the mean size) in rev-vdW-DF2, 1.59 (47%) in r²SCAN+rVV10, 1.94 (57%) in optB88-vdW and 1.76 (52%) in RPBE. Every one was too far uphill in every method, so the methods' spread doesn't show this error. VASP repeated three of them in all but RPBE, and was a further 0.05 to 0.36 eV uphill (2% to 13% of the error). In rev-vdW-DF2, 93 differences between them of over 0.3 eV (5.1 on average) were 15% off, and 95% had the right sign. So rev-vdW-DF2 missed our pass mark (0.5 eV and 15%). For 3 that burn two precursors' ligands, the mean absolute error was 5.53 eV (8.9% of the mean size) in rev-vdW-DF2, 4.46 (7.1%) in r²SCAN+rVV10, 5.67 (9.1%) in optB88-vdW and 4.88 (7.8%) in RPBE. So rev-vdW-DF2 missed our pass mark (the same).", "Against 15 barriers of small molecules on Ru, Rh, Ir and NiAl, derived from measurements (three are those of functionals that match molecular beams, one of them RPBE), the mean absolute error was 0.41 eV (46% of the mean size) in rev-vdW-DF2, 0.50 (55%) in r²SCAN+rVV10, 0.35 (39%) in optB88-vdW and 0.16 (18%) in RPBE. On average rev-vdW-DF2 put the 7 from the gas 0.56 eV (77%) too low, the 5 splittings on the surface 0.29 eV (31%) too low and the 3 recombinations 0.28 eV (22%) too high. In rev-vdW-DF2, 29 differences between them of over 0.2 eV (0.87 on average) were 58% off, and 86% had the right sign. So rev-vdW-DF2 missed our pass mark (0.2 eV and 25%, with differences under 50% off and 85% right in sign). RPBE met it. Trends between faces are barely tested. No measured case had a halogen, a precursor or a large ligand, or was on Mo or a silicide.", "Against 9 binding energies of H, O and small molecules on Ru, Rh and Ir, derived from measurements, the mean absolute error was 0.33 eV (29% of the mean size) in rev-vdW-DF2, 0.49 (43%) in r²SCAN+rVV10, 0.33 (29%) in optB88-vdW and 0.29 (25%) in RPBE. In rev-vdW-DF2, all of them were too strong. RPBE's error is mostly that of NH₃ and two alkanes, which it binds too weakly or not at all. In rev-vdW-DF2, 7 differences between them of over 0.2 eV (0.61 on average) were 25% off, and 100% had the right sign. So rev-vdW-DF2 missed our pass mark (0.2 eV and 25%, with differences under 50% off and 85% right in sign). Trends between faces are barely tested. No measured case had a halogen, a precursor or a large ligand, or was on Mo or a compound."], "this_network": {"fragments": 50, "steps": {"with a saddle": 59, "with no saddle on their lowest proposed path": 3, "with an estimated top": 8, "dropped, since a fragment of theirs falls apart by itself": 2}, "layers": 8}, "how_steps_are_given": "Each functional's list is the reaction energy and the barrier (electronic, in eV), and log10 of the rate constant per second at 200, 300 and 400 °C. All are for the bare face, and count from reactants that lie apart, so crowding changes them. A rate is the constant times each reactant's coverage, and a landing's is for one site at its dose's pressure. The bonds and the prefactor are rev-vdW-DF2's, and the prefactor goes with the electronic barrier at 300 °C. The lists of fastest steps rank only scissions, chosen transfers and desorption, and not additions or most other reverse steps, which may be faster.", "cycle": {"simulation": "rev-vdW-DF2's at 150 °C", "outcome": "unlimited growth, with solid MoI2 favoured", "its last cycle's balance for each Mo atom, to two figures, without traces but with side reactions, which an endless supply of gas can make huge": "MoI4(g) + 0.28 Si2Cl6(g) + 0.77 H2(g) → 0.33 Mo3Si(s) + 0.073 SiClI3(g) + 0.11 SiI4(g) + 1.6 I2(g) + 1.5 HCl(g)", "doubt": "For its gases to leave at 150 °C, the model's crowding has to weaken their binding: I2's by at least 1.5 eV. On a real face they may stay, or react in another way.", "route": "One closed route along that cycle's net flows, for one unit of Mo3Si. Others run beside it, so its net reaction needn't be the balance.", "net": {"reaction": "3 MoI4(g) + 1/2 Si2Cl6(g) + 3/2 H2(g) → Mo3Si(s) + 6 I2(g) + 3 HCl(g)", "electronic energy, and free energy at 200, 300 and 400 °C with each gas at 1 bar, in eV": {"rev-vdW-DF2": [3.86, 1.67, 1.24, 0.82], "r²SCAN+rVV10": [5.55, 3.36, 2.93, 2.51], "optB88-vdW": [4.81, 2.62, 2.19, 1.77], "RPBE": [4.59, 2.4, 1.97, 1.55]}, "agreement": "The functionals agree on the sign at 300 °C, where they differ by up to 1.69 eV, or 81% of its mean size.", "by_other_methods": {"about": "Enthalpy at 298 K, partly from measurement. The gases and the solid's free atoms are in each method, in Gaussians, with rev-vdW-DF2's vibrations. The atoms condense by their elements' measured enthalpies of sublimation (CRC Handbook, 2000), and a compound forms from its elements in rev-vdW-DF2. It has no spin–orbit coupling, whose lowering of a heavy atom would put deposition further downhill. No rate or simulation uses it. Against the tabulated enthalpies of 12 reductions of gaseous halides and oxides by H₂, the mean absolute error was 0.46 eV (20% of the mean size) in ωB97M-V, 0.55 (23%) in ωB97M(2) and 0.35 (15%) in CCSD(T). So ωB97M-V missed our pass mark (0.5 eV and 15%). On the 26 reactions by which the slabs' methods were checked, the mean absolute error was 0.72 eV (21% of the mean size) in ωB97M-V, 0.85 (25%) in ωB97M(2) and 0.32 (9.4%) in CCSD(T). On the 3 that burn ligands, the mean absolute error was 1.68 eV (2.7% of the mean size) in ωB97M-V, 1.68 (2.7%) in ωB97M(2) and 0.32 (2.1%) in CCSD(T) (on the 1 that gave a value). No scored case had Rh or Ir.", "enthalpy_at_25_°C_eV": {"CCSD(T)": 2.17, "ωB97M-V": 1.0, "ωB97M(2)": 3.1}}}, "doses": [{"dose": "MoI4", "sum": "3 MoI4(g) → 3 Mo(s) + 6 I2(g)", "steps": [{"step": "MoI4(g) → MoI4*", "times": "3", "rev-vdW-DF2": [-4.06, 0.0, 3.5, 3.5, 3.4], "r²SCAN+rVV10": [-3.8, 0.0, 3.5, 3.5, 3.4], "optB88-vdW": [-3.94, 0.0, 3.5, 3.5, 3.4], "RPBE": [-2.04, 0.0, 3.5, 3.5, 3.4]}, {"step": "MoI4* → MoI3* + I*, with no saddle by assumption", "times": "3", "note": "Many starts of MoI4* fell apart as they relaxed on the learned potential PET-MAD, so the simulation lets it split and rejoin with no saddle, beside any path that has one. DFT didn't test that.", "reaction_energy_eV": {"rev-vdW-DF2": -0.88, "r²SCAN+rVV10": -0.88, "optB88-vdW": -0.81, "RPBE": -0.79}}, {"step": "MoI3* → MoI2* + I*", "times": "3", "rev-vdW-DF2": [0.12, 0.26, 9.5, 9.9, 10.3], "r²SCAN+rVV10": [0.13, 0.29, 9.2, 9.7, 10.1], "optB88-vdW": [0.12, 0.23, 9.8, 10.2, 10.5], "RPBE": [-0.01, 0.2, 10.1, 10.4, 10.7], "bonds_at_the_saddle": "Mo–I 4.18 Å", "log10_prefactor": 12.2}, {"step": "MoI2* → MoI* + I*", "times": "3", "rev-vdW-DF2": [0.47, 0.5, 7.4, 8.3, 9.0], "r²SCAN+rVV10": [0.5, 0.54, 6.9, 7.9, 8.6], "optB88-vdW": [0.45, 0.47, 7.7, 8.6, 9.2], "RPBE": [0.22, 0.33, 9.2, 9.8, 10.2], "bonds_at_the_saddle": "Mo–I 3.88 Å", "log10_prefactor": 12.7}, {"step": "MoI* → Mo* + I*", "times": "3", "rev-vdW-DF2": [0.73, 0.9, 2.8, 4.5, 5.7], "r²SCAN+rVV10": [0.82, 0.95, 2.3, 4.0, 5.3], "optB88-vdW": [0.76, 0.91, 2.7, 4.4, 5.6], "RPBE": [0.89, 0.99, 1.9, 3.7, 5.0], "bonds_at_the_saddle": "Mo–I 3.90 Å", "log10_prefactor": 12.4}, {"step": "2 I* → I2(g)", "times": "6", "note": "No minimum was found for I2*, whose pieces stand for it.", "rev-vdW-DF2": [2.89, 2.89, -14.8, -9.5, -5.9], "r²SCAN+rVV10": [3.02, 3.02, -16.2, -10.7, -6.9], "optB88-vdW": [2.9, 2.9, -14.9, -9.6, -6.0], "RPBE": [2.05, 2.05, -5.8, -2.2, 0.4], "log10_prefactor": 15.8}, {"step": "Mo* → Mo(s)", "times": "3", "reaction_energy_eV": {"rev-vdW-DF2": -1.19, "r²SCAN+rVV10": -1.27, "optB88-vdW": -1.19, "RPBE": -1.09}}]}, {"dose": "Si2Cl6", "sum": "3 Mo(s) + 1/2 Si2Cl6(g) → Mo3Si(s) + 3 Cl*", "steps": [{"step": "Si2Cl6(g) → Si2Cl6*", "times": "1/2", "rev-vdW-DF2": [-0.66, 0.0, 4.7, 4.7, 4.6], "r²SCAN+rVV10": [-0.71, 0.0, 4.7, 4.7, 4.6], "optB88-vdW": [-0.74, 0.0, 4.7, 4.7, 4.6], "RPBE": [0.93, 0.93, -10.2, -8.2, -6.8]}, {"step": "Si2Cl6* → 2 SiCl3*", "times": "1/2", "note": "Its top isn't a converged saddle, but is held where a learned potential's was.", "rev-vdW-DF2": [-2.06, 0.08, 12.7, 12.8, 12.9], "r²SCAN+rVV10": [-1.88, 0.56, 7.5, 8.5, 9.2], "optB88-vdW": [-2.0, 0.24, 10.9, 11.3, 11.6], "RPBE": [-2.04, 0.69, 6.2, 7.4, 8.3], "log10_prefactor": 13.5}, {"step": "SiCl3* → SiCl2* + Cl*", "rev-vdW-DF2": [0.09, 0.33, 9.5, 10.1, 10.6], "r²SCAN+rVV10": [0.09, 0.42, 8.7, 9.4, 10.0], "optB88-vdW": [0.14, 0.35, 9.3, 10.0, 10.4], "RPBE": [0.15, 0.45, 8.3, 9.2, 9.7], "bonds_at_the_saddle": "Si–Cl 3.01 Å", "log10_prefactor": 13.1}, {"step": "SiCl2I* → SiClI* + Cl*", "rev-vdW-DF2": [0.13, 0.35, 9.2, 9.9, 10.3], "r²SCAN+rVV10": [0.12, 0.42, 8.5, 9.3, 9.8], "optB88-vdW": [0.16, 0.34, 9.3, 10.0, 10.4], "RPBE": [0.1, 0.37, 9.0, 9.7, 10.2], "bonds_at_the_saddle": "Cl–Si 3.16 Å", "log10_prefactor": 13.0}, {"step": "SiClI* → SiCl* + I*", "rev-vdW-DF2": [-0.13, 0.15, 11.2, 11.5, 11.7], "r²SCAN+rVV10": [-0.19, 0.19, 10.8, 11.2, 11.4], "optB88-vdW": [-0.1, 0.16, 11.1, 11.4, 11.6], "RPBE": [-0.18, 0.17, 11.0, 11.3, 11.6], "bonds_at_the_saddle": "Si–I 3.00 Å", "log10_prefactor": 12.8}, {"step": "SiCl2* + I* → SiCl2I*", "rev-vdW-DF2": [0.0, 0.09, 11.6, 11.8, 11.9], "r²SCAN+rVV10": [0.05, 0.13, 11.2, 11.4, 11.6], "optB88-vdW": [-0.01, 0.09, 11.6, 11.8, 11.9], "RPBE": [0.05, 0.16, 10.8, 11.1, 11.3], "bonds_at_the_saddle": "Si–I 3.21 Å", "log10_prefactor": 12.5}, {"step": "SiCl* → Cl* + Si*", "rev-vdW-DF2": [-0.14, 0.24, 10.0, 10.4, 10.7], "r²SCAN+rVV10": [-0.07, 0.36, 8.7, 9.3, 9.8], "optB88-vdW": [-0.07, 0.27, 9.6, 10.1, 10.5], "RPBE": [0.12, 0.39, 8.4, 9.1, 9.6], "bonds_at_the_saddle": "Si–Cl 2.30 Å", "log10_prefactor": 12.5}, {"step": "3 Mo(s) + Si* → Mo3Si(s)", "reaction_energy_eV": {"rev-vdW-DF2": -0.87, "r²SCAN+rVV10": -1.03, "optB88-vdW": -0.8, "RPBE": -0.95}}]}, {"dose": "H2", "sum": "3/2 H2(g) + 3 Cl* → 3 HCl(g)", "steps": [{"step": "H2(g) → H2*", "times": "3/2", "rev-vdW-DF2": [-0.38, 0.0, 5.8, 5.7, 5.7], "r²SCAN+rVV10": [-0.45, 0.0, 5.8, 5.7, 5.7], "optB88-vdW": [-0.32, 0.0, 5.8, 5.7, 5.7], "RPBE": [-0.16, 0.0, 4.8, 4.7, 4.7]}, {"step": "H2* → 2 H*", "times": "3/2", "rev-vdW-DF2": [0.2, 0.24, 10.7, 11.1, 11.3], "r²SCAN+rVV10": [0.16, 0.26, 11.1, 11.4, 11.6], "optB88-vdW": [0.27, 0.27, 9.9, 10.4, 10.7], "RPBE": [0.3, 0.3, 9.7, 10.2, 10.6], "bonds_at_the_saddle": "H–H 1.39 Å", "log10_prefactor": 13.2}, {"step": "Cl* + H* → HCl*", "times": "3", "rev-vdW-DF2": [0.87, 0.92, 4.7, 6.5, 7.7], "r²SCAN+rVV10": [0.9, 0.96, 4.3, 6.1, 7.4], "optB88-vdW": [0.83, 0.88, 5.1, 6.8, 8.0], "RPBE": [0.72, 0.74, 6.5, 8.0, 9.1], "bonds_at_the_saddle": "Cl–H 1.33 Å", "log10_prefactor": 14.6}, {"step": "HCl* → HCl(g)", "times": "3", "rev-vdW-DF2": [0.29, 0.29, 11.6, 12.0, 12.2], "r²SCAN+rVV10": [0.32, 0.32, 11.2, 11.7, 12.0], "optB88-vdW": [0.3, 0.3, 11.5, 11.9, 12.2], "RPBE": [-0.12, 0.0, 13.0, 13.1, 13.1], "log10_prefactor": 14.5}]}]}, "competing_reactions": {"fastest_steps_of_each_reactant_and_ligand": {"MoI4*": [{"step": "MoI4* → MoI3* + I*, with no saddle by assumption", "values": "as above"}, {"step": "MoI4* → MoI3* + I*", "rev-vdW-DF2": [-0.88, 0.27, 9.9, 10.4, 10.8], "r²SCAN+rVV10": [-0.88, 0.3, 9.7, 10.2, 10.6], "optB88-vdW": [-0.81, 0.27, 10.0, 10.5, 10.9], "RPBE": [-0.79, 0.33, 9.3, 9.9, 10.3], "bonds_at_the_saddle": "Mo–I 3.29 Å", "log10_prefactor": 12.9}, {"step": "MoI4* + Si* → MoI3* + SiI*", "note": "Its top isn't a converged saddle, but is held where a learned potential's was.", "rev-vdW-DF2": [-0.47, 0.46, 7.8, 8.7, 9.3], "r²SCAN+rVV10": [-0.52, 0.5, 7.4, 8.3, 9.0], "optB88-vdW": [-0.47, 0.44, 8.1, 8.9, 9.5], "RPBE": [-0.67, 0.46, 7.9, 8.7, 9.3], "log10_prefactor": 12.8}, {"step": "MoI4* → MoI4(g)", "rev-vdW-DF2": [4.06, 4.06, -23.5, -16.2, -11.1], "r²SCAN+rVV10": [3.8, 3.8, -20.8, -14.0, -9.2], "optB88-vdW": [3.94, 3.94, -22.3, -15.2, -10.2], "RPBE": [2.04, 2.04, -2.1, 1.5, 4.0], "log10_prefactor": 19.5}], "Si2Cl6*": [{"step": "Si2Cl6* → 2 SiCl3*", "values": "as above"}, {"step": "Si2Cl6* → SiCl2SiCl3* + Cl*", "note": "Its top is the highest of several saddles.", "rev-vdW-DF2": [-1.39, 0.02, 11.9, 12.0, 12.0], "r²SCAN+rVV10": [-1.23, 0.07, 11.5, 11.6, 11.7], "optB88-vdW": [-1.33, 0.05, 11.6, 11.7, 11.8], "RPBE": [-1.27, 0.13, 10.8, 11.1, 11.2], "bonds_at_the_saddle": "Si–Cl 2.13 Å", "log10_prefactor": 12.2}, {"step": "Si2Cl6* → Si2Cl6(g)", "rev-vdW-DF2": [0.66, 0.66, 10.9, 11.9, 12.6], "r²SCAN+rVV10": [0.71, 0.71, 10.4, 11.5, 12.3], "optB88-vdW": [0.74, 0.74, 10.0, 11.2, 12.0], "RPBE": [-0.93, 0.0, 13.0, 13.1, 13.1], "log10_prefactor": 17.7}], "H2*": [{"step": "H2* → H2(g)", "rev-vdW-DF2": [0.38, 0.38, 11.6, 12.2, 12.5], "r²SCAN+rVV10": [0.45, 0.45, 10.9, 11.5, 12.0], "optB88-vdW": [0.32, 0.32, 12.2, 12.6, 12.9], "RPBE": [0.16, 0.16, 13.0, 13.1, 13.1], "log10_prefactor": 15.5}, {"step": "H2* → 2 H*", "values": "as above"}, {"step": "H2* + I* → HI* + H*", "rev-vdW-DF2": [1.18, 1.18, 1.1, 3.3, 4.8], "r²SCAN+rVV10": [1.2, 1.2, 0.5, 2.6, 4.1], "optB88-vdW": [1.22, 1.22, 0.6, 2.9, 4.5], "RPBE": [1.19, 1.19, 0.9, 3.2, 4.7], "bonds_at_the_saddle": "H–H 2.08 Å, H–I 1.66 Å", "log10_prefactor": 13.6}]}, "the_precursor_alone": {"about": "One dose and purge of the precursor on the clean face at 400 °C, in rev-vdW-DF2's simulation.", "gases_given_off_less_taken_up_per_nm2": {"I2(g)": 13000, "MoI4(g)": -6600, "I(g)": 5.2, "SiI4(g)": 2.6, "MoI3(g)": 0.012}, "left_on_each_nm2": {"I*": 5.8}, "one_of_its_routes": "MoI4(g) → Mo(s) + 2 I2(g)", "steps": [{"step": "MoI4(g) → MoI4*", "values": "as above"}, {"step": "MoI4* → MoI3* + I*, with no saddle by assumption", "values": "as above"}, {"step": "MoI3* → MoI2* + I*", "values": "as above"}, {"step": "MoI2* → MoI* + I*", "values": "as above"}, {"step": "MoI* → Mo* + I*", "values": "as above"}, {"step": "2 I* → I2(g)", "times": "2", "values": "as above"}, {"step": "Mo* → Mo(s)", "values": "as above"}]}, "by_thermodynamics": {"about": "Each reactant's most favourable overall reaction by itself or with the film, whatever its rate, among the calculated solids and this network's gases, by rev-vdW-DF2's free energy at 300 °C.", "MoI4": {"reaction": "3/4 Mo3Si(s) + MoI4(g) → 1/4 Mo5Si3(s) + 2 MoI2(s)", "electronic energy, and free energy at 200, 300 and 400 °C with each gas at 1 bar, in eV": {"rev-vdW-DF2": [-2.58, -1.39, -1.16, -0.93], "r²SCAN+rVV10": [-2.49, -1.3, -1.07, -0.84], "optB88-vdW": [-2.72, -1.53, -1.3, -1.07], "RPBE": [-0.89, 0.3, 0.53, 0.76]}, "agreement": "The functionals disagree on the sign at 300 °C, where they differ by up to 1.83 eV, or 180% of its mean size."}, "Si2Cl6": {"reaction": "5/8 Mo3Si(s) + Si2Cl6(g) → 3/8 Mo5Si3(s) + 3/2 SiCl4(g)", "electronic energy, and free energy at 200, 300 and 400 °C with each gas at 1 bar, in eV": {"rev-vdW-DF2": [-0.46, -0.73, -0.78, -0.82], "r²SCAN+rVV10": [-0.54, -0.81, -0.86, -0.91], "optB88-vdW": [-0.35, -0.62, -0.67, -0.72], "RPBE": [-0.49, -0.76, -0.81, -0.86]}, "agreement": "The functionals agree on the sign at 300 °C, where they differ by up to 0.19 eV, or 24% of its mean size."}, "H2": "none"}, "decomposition_in_the_gas": {"method": "Single points in Gaussian bases in our DFT code, on PBE0-D3(BJ) structures, for the single steps that a search with the learned potential OrbMol-v2 found likeliest. Saddles have transition-state theory's rates, and bonds that break without one a ceiling, from rejoining at every collision. The rates are for 10 Pa of the vapour in 100 Pa of N2, and are forward ones alone, so less is lost where the products rejoin. Surfaces, chains and routes of several steps aren't counted, and can be far faster. Against 5 measured rates of silanes' and aluminium alkyls' eliminations at high pressure, the rates were off by a mean factor of 18.1 in ωB97M-V, 19.8 in PBE0-D3(BJ) and 86.0 in r²SCAN-D4. As free-energy barriers, in ωB97M-V, 8 differences between them of over 0.2 eV (0.68 on average) were 29% off, and 100% had the right sign. So ωB97M-V missed our pass mark (tenfold, with differences under 50% off and 85% right in sign). No transition metal's rate was checked, nor the slowing at low pressure. These rates aren't in the simulation.", "MoI4": {"fastest_at_400_°C": "MoI4 → MoI3 + I", "doubts": ["Some of these results are doubtful; see the notes after them."], "log10 of a ceiling on the calculated channels' forward rate per second at 200, 300 and 400 °C": {"ωB97M-V": [-5.8, -2.7, -0.6], "PBE0-D3(BJ)": [-8.7, -5.0, -2.5], "r²SCAN-D4": [-10.2, -6.2, -3.5], "ωB97M(2)": [-9.8, -5.8, -3.2], "CCSD(T)": [-8.4, -4.8, -2.3]}, "notes_on_the_results": {"doubts": ["ωB97M-V's energy of MoI4 → MoI3 + I is 27 kJ/mol below CCSD(T)'s 251 (both electronic), so the main value is unsure."]}}, "Si2Cl6": {"fastest_at_400_°C": "Si2Cl6 → SiCl4 + SiCl2", "log10 of the calculated channels' forward rate per second at 200, 300 and 400 °C": {"ωB97M-V": [-7.2, -3.5, -1.0], "PBE0-D3(BJ)": [-7.7, -3.9, -1.3], "r²SCAN-D4": [-7.7, -4.0, -1.3], "ωB97M(2)": [-8.3, -4.4, -1.7], "CCSD(T)": [-8.8, -4.8, -2.1]}}, "H2": {"fastest_at_400_°C": "H2 → 2 H", "log10 of a ceiling on the calculated channels' forward rate per second at 200, 300 and 400 °C": {"ωB97M-V": [-39.8, -31.6, -25.8], "PBE0-D3(BJ)": [-38.0, -30.1, -24.5], "r²SCAN-D4": [-39.4, -31.3, -25.6], "ωB97M(2)": [-39.8, -31.6, -25.8], "CCSD(T)": [-40.2, -31.9, -26.1]}}}}, "simulated_growth": {"about": "Simulated every 25 °C. Growth is the metal's atoms a nm² in the last cycle, and counts from 0.15. It's unlimited, as in chemical vapour deposition, if it's over 30 or if a dose of the precursor by itself still deposits over a quarter as much after 200 to 1,900 s of it, on the shared steps, which lack any traps or routes that this cycle's add. That deposit may then still be changing, by tenfold or more. What one reactant deposits otherwise is named at about that share, and etching is a net loss of the metal. Such rates assume an endless supply of gas. Self-limited growth needn't be saturated, since the cycle may clear the residues that stop a reactant by itself. A window is where growth is self-limited, the metal's share of the deposit is within 9 at.% of the film's, the precursor doesn't go on depositing with its residues, and no foreign solid is named. One is named only if it's favoured at the end of every dose (in unlimited growth, of the precursor's), among the elements and the incomplete set of compounds, nearly all binary, that were calculated. The face also has to hold over one atom a nm² of each of its foreign elements, even if only in whole ligands, so a solid may be favoured within a window too. Of several, the one that gains most for each of its atoms is named, though another may be more stable. All four functionals put every checked deposition from a halide, a carbonyl or RuO4 too far uphill, by about half of its enthalpy's mean size, so a lack of growth, or etching, may be false even where they agree.", "doubt": "Any metal from the precursor by itself grows at this compound face's rates, though it would soon cover the face, so such growth may be false. MoI3 leaves as fast as its vapour pressure in the model allows at 425 to 450 °C in r²SCAN+rVV10. That rate is an upper bound, and the pressure can be several powers of ten off, so any etching, onset or end of growth there is unsure. In rev-vdW-DF2 MoI4's dose is over 10,000 times its vapour pressure at 50 to 75 °C, so it would probably just condense there. The model doesn't let it, so any growth there may be false. In rev-vdW-DF2 at 225 °C a dose converts or removes nearly all of the main solid in the one layer within reach, so with a deeper reach it might go on.", "rev-vdW-DF2": {"outcomes": {"50 to 75 °C": "no growth of Mo3Si", "100 °C": "no growth of Mo3Si, with solid MoI2 favoured", "125 °C": "no growth of Mo3Si", "150 to 200 °C": "unlimited growth, with solid MoI2 favoured", "225 °C": "unlimited growth, off the film's composition, with solid MoI2 favoured; a dose converts or removes nearly all of the main solid within reach, so the amounts may depend on that assumed depth", "250 to 325 °C": "unlimited growth, off the film's composition, with solid MoI2 favoured", "350 to 650 °C": "unlimited growth, off the film's composition"}, "°C": [100, 150, 200, 250, 300, 350, 400], "Mo in a cycle": [0.022, 0.29, 4.8, 43, 300, 1600, 6600], "Si in a cycle": [0, 0.094, 1.8, 2.6, 2.6, 2.6, 2.9], "Mo from the precursor alone": [0, 0.18, 3.6, 41, 300, 1600, 6600], "at_125_°C_where_the_cycles_give_no_growth": {"left_on_each_nm2": {"MoI3*": 2.3, "SiI3*": 2.2, "SiI4*": 0.23, "Cl*": 0.15}, "most_limiting_step": "MoI* → Mo* + I*, in the dose and purge of MoI4. Its barrier on the bare face is 0.90 eV. Made ten times faster both ways, it raises the growth a few cycles later from 0.068 to 0.16, the most of 11 tried that pile up no residue. Over the last 20 of 200 more cycles the mean growth is 0.16 with that haste, and 0.068 without. It makes a bare adatom, which real growth may not need."}}, "r²SCAN+rVV10": {"outcomes": {"50 to 150 °C": "no growth of Mo3Si", "200 °C": "self-limited growth; a dose converts or removes nearly all of the main solid within reach, so the amounts may depend on that assumed depth", "225 °C": "self-limited growth, off the film's composition; a dose converts or removes nearly all of the main solid within reach, so the amounts may depend on that assumed depth", "250 °C": "unlimited growth, off the film's composition, with solid MoI2 favoured; a dose converts or removes nearly all of the main solid within reach, so the amounts may depend on that assumed depth", "275 to 300 °C": "unlimited growth, with solid MoI2 favoured", "325 to 425 °C": "unlimited growth, off the film's composition, with solid MoI2 favoured", "450 to 650 °C": "unlimited growth, off the film's composition"}, "°C": [100, 150, 200, 250, 300, 350, 400], "Mo in a cycle": [0.056, 0.14, 1.2, 2.6, 10, 64, 330], "Si in a cycle": [0.034, 0.051, 0.59, 1.4, 2.5, 2.7, 3.3], "Mo from the precursor alone": [0, 0.006, 0.054, 1.2, 10, 64, 330], "earlier_cycles_that_did_grow_where_the_last_doesn't,_if_ten_or_more": {"150 °C": 13}, "at_150_°C_where_the_cycles_give_no_growth": {"left_on_each_nm2": {"MoI3*": 2.2, "SiI3*": 2.0, "Cl*": 0.54, "SiClI2*": 0.2}, "most_limiting_step": "Si2Cl6* → SiCl2SiCl3* + Cl*, in the dose and purge of Si2Cl6. Its barrier on the bare face is 0.07 eV. Made ten times faster both ways, it raises the growth a few cycles later from 0.14 to 0.72, the most of 12 tried that pile up no residue. Over the last 20 of 200 more cycles the mean growth is 0.66 with that haste, and 0.14 without."}}, "optB88-vdW": {"outcomes": {"50 °C": "no growth of Mo3Si, with solid MoI2 favoured", "75 to 100 °C": "no growth of Mo3Si", "125 °C": "no growth of Mo3Si, with solid MoI2 favoured", "150 °C": "no growth of Mo3Si", "175 to 225 °C": "unlimited growth, with solid MoI2 favoured", "250 to 450 °C": "unlimited growth, off the film's composition, with solid MoI2 favoured", "475 to 650 °C": "unlimited growth, off the film's composition"}, "°C": [100, 150, 200, 250, 300, 350, 400], "Mo in a cycle": [0.033, 0.1, 1.9, 19, 130, 740, 3200], "Si in a cycle": [0.011, 0.033, 0.63, 2.2, 2.6, 2.6, 2.7], "Mo from the precursor alone": [0, 0.056, 1.3, 17, 130, 740, 3200], "at_150_°C_where_the_cycles_give_no_growth": {"left_on_each_nm2": {"SiI3*": 2.3, "MoI3*": 2.2, "Cl*": 0.36, "I*": 0.2}, "most_limiting_step": "Si2Cl6* → SiCl2SiCl3* + Cl*, in the dose and purge of Si2Cl6. Its barrier on the bare face is 0.05 eV. Made ten times faster both ways, it raises the growth a few cycles later from 0.1 to 0.27, the most of 12 tried that pile up no residue. Over the last 20 of 200 more cycles the mean growth is 0.34 with that haste, and 0.1 without."}}, "RPBE": {"outcomes": {"50 to 100 °C": "no growth of Mo3Si", "125 to 650 °C": "unlimited growth, off the film's composition"}, "°C": [100, 150, 200, 250, 300, 350, 400], "Mo in a cycle": [0.13, 2.7, 27, 240, 1500, 6100, 18000], "Si in a cycle": [0, 0, 0, 0, 0, 0, 0], "Mo from the precursor alone": [0.064, 2.2, 27, 240, 1500, 6100, 18000], "at_100_°C_where_the_cycles_give_no_growth": {"left_on_each_nm2": {"MoI3*": 1.3, "MoI2*": 1.1, "I*": 0.38}, "most_limiting_step": "MoI* → Mo* + I*, in the dose and purge of Si2Cl6. Its barrier on the bare face is 0.99 eV. Made ten times faster both ways, it raises the growth a few cycles later from 0.13 to 0.43, the most of 2 tried that pile up no residue. Over the last 20 of 200 more cycles the mean growth is 0.43 with that haste, and 0.13 without. It makes a bare adatom, which real growth may not need."}}, "rev-vdW-DF2, if every adsorbate crowds every other": {"50 to 75 °C": "no growth of Mo3Si, with solid MoI2 favoured", "100 to 125 °C": "no growth of Mo3Si", "150 to 325 °C": "unlimited growth, off the film's composition, with solid MoI2 favoured", "350 to 650 °C": "unlimited growth, off the film's composition"}, "rev-vdW-DF2, if a metal atom can join or leave the film with one halogen, as at a kink": {"50 to 425 °C": "unlimited growth, off the film's composition, with solid MoI2 favoured", "450 to 650 °C": "unlimited growth, off the film's composition"}}, "one_simulated_cycle": {"about": "Cycle 100 of rev-vdW-DF2's simulation at 150 °C, on each nm². Only the largest amounts are given.", "doses": [{"dose": "MoI4", "gases_given_off_less_taken_up": {"I2(g)": 0.31, "MoI4(g)": -0.3}, "left_after_its_purge": {"MoI3*": 2.3, "SiI3*": 1.7, "SiI4*": 0.55, "Cl*": 0.34}, "change_in_solids": {"Mo(s)": 0.3}}, {"dose": "Si2Cl6", "gases_given_off_less_taken_up": {"I2(g)": 0.15, "Si2Cl6(g)": -0.079, "SiI4(g)": 0.03, "SiClI3(g)": 0.021, "MoI4(g)": 0.016, "SiCl2I2(g)": 0.011}, "left_after_its_purge": {"MoI3*": 2.3, "SiI3*": 2.0, "Cl*": 0.66, "SiI4*": 0.18, "SiClI2*": 0.11, "I*": 0.084}, "change_in_solids": {"Mo(s)": -0.36, "Mo3Si(s)": 0.12}}, {"dose": "H2", "gases_given_off_less_taken_up": {"HCl(g)": 0.43, "H2(g)": -0.22, "HI(g)": 0.0078}, "left_after_its_purge": {"MoI3*": 2.3, "SiI3*": 2.2, "Cl*": 0.34, "I*": 0.12}, "change_in_solids": {"Mo(s)": 0.061}}]}, "simulated_window_up_to_400_°C": {"rev-vdW-DF2": "none", "r²SCAN+rVV10": "175 to 200 °C", "optB88-vdW": "none", "RPBE": "none", "agreement": "The functionals disagree on whether there is one.", "rev-vdW-DF2, if every adsorbate crowds every other": "none", "rev-vdW-DF2, if a metal atom can join or leave the film with one halogen, as at a kink": "none", "self-limited growth, without the window's other conditions": {"rev-vdW-DF2": "none", "r²SCAN+rVV10": "175 to 225 °C", "optB88-vdW": "none", "RPBE": "none"}}}